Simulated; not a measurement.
{"formula": "CaY2Au2", "space_group": "P4/mbm", "property": "electric field gradients and quadrupole couplings", "method": {"name": "r²SCAN", "program": "dft", "known_error": "These runs use's own PAW data, which differ from the ground state's."}, "notes": ["The gradients are for atoms at rest. Vzz is the tensor's principal value of largest size. A coupling is the size of eQVzz/h, for the isotope's tabulated quadrupole moment Q (Stone, IAEA, INDC(NDS)-0833, 2021).", "Spin–orbit coupling is left out, which can move the gradients at and beside Au. In our tests it moved some heavy elements' by next to nothing, and Bi's in Bi₂Se₃ by over half."], "caution": "Some of these results are doubtful; see the notes after them.", "values": {"sites": {"Ca": {"Vzz_1e21_V_per_m2": 3.9, "asymmetry": 0.0, "isotope": "43Ca", "quadrupole_coupling_size_MHz": 3.85, "highest_NQR_line_MHz": 0.825}, "Y": {"Vzz_1e21_V_per_m2": 5.05, "asymmetry": 0.26}, "Au": {"Vzz_1e21_V_per_m2": -16.4, "asymmetry": 0.64, "Vzz_axis": "at right angles to c (towards a neighbouring Au)", "isotope": "197Au", "quadrupole_coupling_size_MHz": 217, "highest_NQR_line_MHz": 116}}}, "structure": {"cell": {"a": 8.224, "c": 3.817}, "sites": [["Ca", "2a", 0, 0, 0], ["Y", "4h", 0.1546, 0.6546, 0.5], ["Au", "4g", 0.3613, 0.8613, 0]], "relaxed_in": "r²SCAN", "starting_structure": "a calculated one from the Alexandria database"}, "ground_state": {"method": "r²SCAN", "program": "dft", "energy_above_hull_meV_per_atom": 40, "magnetic_order": "none"}, "notes_on_the_results": {"notes": ["By Löwdin's projections in the DFT code, Au's d orbitals hold 9.59 electrons, and dxy + dx²−y² − (dxz + dyz)/2 − dz² is +0.01, with z along the axis of Vzz. These counts move charge from anions to cations, so they compare only between sites with like neighbours, and to about 0.03 electron. A positive imbalance makes Vzz more positive, but uneven p orbitals, which aren't counted, often outweigh it.", "The gradient at Au is less sure than the known error says. Those of linear gold(I) were 11 to 38% too small, and those of square-planar gold(III) up to 1.9 mm/s off, most of all where the measured one is near zero.", "At Ca and Y, a coarser mesh of k-points may change the gradient by up to a quarter, or by 0.04 × 10²¹ V/m² where it is small."]}, "run_times": {"this_property": ["r²SCAN single point with electric field gradients (10 atoms, 1,470 k-points): 61 s on 4 vCPUs (Intel Xeon).", "r²SCAN single point with electric field gradients on a coarser k-mesh as a check (10 atoms, 704 k-points): 43 s on 4 vCPUs (Intel Xeon).", "r²SCAN single point (10 atoms, 350 k-points): 22 s on 4 vCPUs (AMD EPYC).", "Together these used 8.4 vCPU-minutes."]}}